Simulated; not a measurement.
{"formula": "Y2Au4ZnIn", "space_group": "P4/mmm", "property": "Mössbauer parameters", "of": {"nucleus": "197Au"}, "method": {"name": "r²SCAN", "program": "dft", "known_error": "Those of linear gold(I) were 11 to 38% too small, and those of square-planar gold(III) up to 1.9 mm/s off, most of all where the measured one is near zero."}, "notes": ["Spin–orbit coupling is left out, which can move the gradients at and beside Au and In. In our tests it moved some heavy elements' by next to nothing, and Bi's in Bi₂Se₃ by over half.", "The line was fitted to shifts from −1.47 to +2.45 mm/s, so one outside that range may be further off."], "structure": {"cell": {"a": 4.864, "c": 6.852}, "sites": [["Y", "1a", 0, 0, 0], ["Y", "1d", 0.5, 0.5, 0.5], ["Au", "4i", 0, 0.5, 0.2615], ["Zn", "1b", 0, 0, 0.5], ["In", "1c", 0.5, 0.5, 0]], "relaxed_in": "r²SCAN", "starting_structure": "a calculated one from the Open Quantum Materials Database"}, "values": {"sites": {"Au": {"isomer_shift_mm_per_s": null, "quadrupole_splitting_mm_per_s": -0.1}}}, "ground_state": {"method": "r²SCAN", "program": "dft", "energy_above_hull_meV_per_atom": 41, "magnetic_order": "none"}, "notes_on_the_results": {"notes": ["The parameters are for atoms at rest. Velocities are for the γ ray of 77.3 keV. The splitting has the sign of eQVzz, for the ground level's tabulated quadrupole moment Q of +547 mb (Stone, IAEA, INDC(NDS)-0833, 2021).", "At Au the isomer shift comes out as +5.02 mm/s.", "At Au, a coarser mesh of k-points changes the quadrupole splitting by 0.03 mm/s.", "So its gradient, in 10²¹ V/m², isn't given as a value: Vzz = −0.89 along c (towards a neighbouring Au) and η = 0.23.", "By Löwdin's projections in the DFT code, Au's d orbitals hold 9.66 electrons, and dxy + dx²−y² − (dxz + dyz)/2 − dz² is 0.00, with z along the axis of Vzz. These counts move charge from anions to cations, so they compare only between sites with like neighbours, and to about 0.03 electron. A positive imbalance makes Vzz more positive, but uneven p orbitals, which aren't counted, often outweigh it.", "The isomer shift is against a source in Pt, from the density at the nucleus by a straight line that is fitted to the measured shifts of 12 sites. It misses those by nearly a fifth of their range, so the shift isn't given as a value."]}, "run_times": {"this_property": ["r²SCAN single point with electric field gradients (8 atoms, 2,304 k-points): 87 s on 4 vCPUs (Intel Xeon).", "r²SCAN single point with electric field gradients on a coarser k-mesh as a check (8 atoms, 1,210 k-points): 66 s on 4 vCPUs (Intel Xeon).", "r²SCAN single point (8 atoms, 490 k-points): 33 s on 4 vCPUs (Intel Xeon).", "Together these used 12 vCPU-minutes."]}}